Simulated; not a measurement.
{"formula": "La3SeS2", "space_group": "Immm", "property": "optical response and colour of a metal", "method": {"name": "r²SCAN+rVV10", "program": "dft", "known_error": "In our tests on 21 metals, its reflectance near 633 nm missed the measured one by 4 percentage points in the median, but by 19 to 28 in copper, TiN and AuAl₂, and in an earlier test by 38 in VN."}, "notes": ["The spectrum is that of independent particles, without local fields or spin–orbit coupling. The free electrons' damping isn't calculated, but taken as 0.1 eV. The transitions between bands are smeared by 0.1 eV, and their lifetimes, which would smooth peaks and dips, are left out.", "A reflectance is a flat surface's at normal incidence, and the colour is that of its mirror reflection in daylight. They and ε are means over polarisations. The film is free-standing and has that mean ε, and the sunlight is AM1.5G. The sphere is far smaller than the wavelength, and a value for a range is a mean over photon energy. The dip is the lowest clear local minimum from 390 to 750 nm, and its place is only rough.", "r²SCAN+rVV10 misplaces the f levels of La, so the transitions from or to them are unreliable.", "The lowest plasmon is taken as the first energy at which ε₁ rises through zero with an ε₂ under 2, or under 5 if that zero is sharp. The strongest peak of energy loss can lie far higher. Over 8 eV ε₁ often grazes zero, so the plasmon can be many eV wide, and another zero could have counted. Its energy hasn't been tested against measurement."], "caution": "The crystal's structure or ground state is in some doubt; see the notes after the results.", "structure": {"cell": {"a": 4.19, "b": 5.943, "c": 12.615}, "sites": [["La", "2a", 0, 0, 0], ["La", "4i", 0, 0, 0.3264], ["Se", "2d", 0.5, 0, 0.5], ["S", "4j", 0.5, 0, 0.1644]], "relaxed_in": "r²SCAN+rVV10", "starting_structure": "a calculated one from the Alexandria database"}, "values": {"unscreened_plasma_energy_of_free_electrons_eV": 5.38, "least_unscreened_plasma_energy_over_polarisations_eV": 4.99, "polarisation_of_plasmon_and_onset": "along b", "lowest_plasmon_eV": 11.7, "interband_onset_eV": null, "reflectance_percent": {"450 nm": 23, "550 nm": 21, "633 nm": 57, "650 nm": 62}, "permittivity_at_633_nm": {"ε1": -2.7, "ε2": 2.1}, "dip_in_reflectance": {"wavelength_nm": 520, "reflectance_percent": 17}, "interband_ε2": {"0.5 eV": 15, "0.75 eV": 6.6, "1 eV": 3.5, "1.25 eV": 2.2, "1.5 eV": 2.0, "2 eV": 1.7, "3 eV": 2.1, "5 eV": 5.1}, "plasmonic_quality_−ε1/ε2_at_633_nm": 1.3, "colour_CIELAB": {"L*": 60, "a*": 28, "b*": 10, "C*": 30}, "sunlight_absorbed_by_an_opaque_piece_percent": 39, "daylight_through_a_10_nm_film_percent": 76, "width_of_hyperbolic_range_eV": 0.0, "absorption_of_a_small_sphere_in_water_um2_per_um3": {"400 to 700 nm": 44, "700 to 1350 nm": 13}, "mean_interband_ε2_from_800_to_2500_nm": 4.8}, "ground_state": {"method": "r²SCAN+rVV10", "program": "dft", "energy_above_hull_meV_per_atom": 11, "magnetic_order": "none"}, "notes_on_the_results": {"notes": ["The free electrons' plasma energy is 5.38 eV (5.5 along a, 5.7 along b and 5.0 along c). The plasmon is given for light polarised along b, where the crystal conducts best. That polarisation's ε₁ first rises through zero at 2.23 eV, but with an ε₂ of 2.3 that is too damped to count as a plasmon. With such a loss a zero counts only if its width is under a fifth of its energy, and this one's width is 0.59 eV. The lowest zero that is sharp, or has little loss, is the plasmon at 11.70 eV.", "Up to 8 eV, the mean ε₂ of the transitions between bands has local peaks of 3.7 at 2.6 eV and 9.0 at 6.1 eV. For light polarised along b, the ε₂ of the transitions between bands is already over 1 at 0.3 eV, the lowest energy that is looked at, so no onset is given. A clear window, in which it stays under 1 just above the plasmon, is looked for only where the plasmon lies under 5 eV.", "Between 0.5 and 5 eV, a small sphere of it in water absorbs with its most prominent peak at 1.91 eV, where its cross-section for each volume is 93 μm² per μm³ and ε is −3.2 + 2.1i. The sphere's plasmon needs ε₁ near −3.5 and a small ε₂.", "The remaining notes are on the crystal's structure and ground state.", "Another structure of this formula, one from OQMD in space group P-3m1, lies 8 meV per atom below the crystal."]}, "run_times": {"this_property": ["r²SCAN+rVV10 single point with independent-particle optics (6 atoms, 432 k-points, 112 bands, k·p interpolation between the k-points): 1.8 min on 4 vCPUs (AMD EPYC)."]}}